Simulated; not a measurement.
{"formula": "Hf4BN3", "space_group": "Pm-3m", "property": "orbital make-up of the electronic states", "method": {"name": "r²SCAN, with Löwdin's projections of the states", "program": "our DFT code", "known_error": "In our tests on 61 crystals, our DFT code and VASP agreed within 0.05 eV on a centre and 1 point on a share nine times in ten, but another choice of orbitals often changes a share by 10 to 60% of itself, and typically moves a centre by 0.1 eV, or by 0.3 for an early metal's d and 0.7 for a metal's p."}, "notes": ["Our DFT code projects the states on free atoms' orbitals, made orthogonal by Löwdin's method, and our own script averages over energy, so counts and shares are approximate.", "A shell's centre is the mean energy of the middle 80% of its filled states, over all its element's atoms, and its marks are the means around their 10% and 90% points. Its count includes its share of the bonds, so a formally empty shell has one too.", "What a shell has below the lowest energy that is counted, as in the 2s bands of N, O and F, is left out, so its count can be short.", "Energies are from the Fermi level, and states are counted down to −12 eV. A shell may have gaps between its marks, so its centre is a mean and needn't be a level. Weight in a distant band can pull a mark far out, and the centre too.", "Densities of states are of both spins, and are converged to about 5%, except beside narrow peaks and in dips. Those at the Fermi level are averaged over about 0.1 eV, so beside a steep edge they take in its tail.", "The rest of the states lies in shells that aren't named, such as most elements' outer s, or in no orbital, as between the atoms. Most metals' empty p shells aren't projected on, so their neighbours' counts and shares take in part of that weight.", "These states are calculated without spin–orbit coupling, which would split Hf 5d."], "structure": {"cell": {"a": 4.592}, "sites": [["Hf", "1a", 0, 0, 0], ["Hf", "3c", 0, 0.5, 0.5], ["B", "1b", 0.5, 0.5, 0.5], ["N", "3d", 0.5, 0, 0]], "relaxed_in": "r²SCAN", "starting_structure": "a calculated one, made by putting other elements into a structure from the Materials Project or the Crystallography Open Database and relaxing it with the learned potential PET-OMat"}, "values": {"filled_shells": {"Hf 5d": {"electrons_per_atom": 2.5, "centre_eV": -4.28, "lower_mark_eV": -7.3, "upper_mark_eV": -1.0}, "B 2p": {"electrons_per_atom": 2.6, "centre_eV": -2.98, "lower_mark_eV": -5.4, "upper_mark_eV": -1.2}, "N 2p": {"electrons_per_atom": 4.1, "centre_eV": -5.37, "lower_mark_eV": -7.0, "upper_mark_eV": -3.6}}, "states_at_the_fermi_level_per_eV_per_atom": 0.26, "mean_states_per_eV_per_atom_in_ranges_from_the_fermi_level": {"−1.5 to 0 eV": 0.16, "−0.3 to 0 eV": 0.28, "0 to 0.3 eV": 0.25, "0 to 1.5 eV": 0.29}, "shares_at_the_fermi_level_percent": {"Hf 5d": 68, "B 2p": 14, "N 2p": 13, "the rest": 4}, "states_at_the_fermi_level_per_eV_per_atom_of_its_element": {"Hf 5d": 0.35, "B 2p": 0.29, "N 2p": 0.091}}, "ground_state": {"method": "r²SCAN", "program": "our DFT code", "energy_above_hull_meV_per_atom": 0, "magnetic_order": "none"}, "notes_on_the_results": {"notes": ["Within 1.5 eV of the Fermi level the density of states, per eV and atom and averaged over about 0.1 eV, is highest (0.38) at the upper end of that range. Within 1.5 eV of the Fermi level it is lowest (0.10) at −1.10 eV."]}, "run_times": {"this_property": ["Our DFT code, r²SCAN single point with density of states (8 atoms, 8×8×8 k-mesh, 14×14×14 k-mesh for the density of states): 16 s on 4 vCPUs (AMD EPYC)."]}}